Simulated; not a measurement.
{"formula": "RbBr", "space_group": "Fm-3m", "property": "the optical frequencies, with the atoms that move in each", "method": {"name": "lattice dynamics at Γ, starting from the crystal as relaxed in MS2", "program": "VASP 6.6.1", "run_in": "MS2", "as_run": ["VASP calculated the vibrations at Γ from displacements in MS2, for the relaxed crystal."], "in_general": "The harmonic frequencies at the zone centre of the primitive cell are calculated in the ground state's own method and magnetic order, for a metal or an insulator. They leave out the longitudinal shift, anharmonicity and the rest of the zone, so they can't show that a crystal is stable. Against 15 or more crystals' measurements, r²SCAN's and HSE06's highest frequency was typically 2 or 3% off, more if soft. Our DFT code gives the force constants, or VASP the forces on displaced atoms, from which our own scripts take them. The scripts impose the crystal's symmetry and the acoustic sum rule, and find the modes."}, "notes": ["VASP calculated the vibrations at Γ from displacements in MS2, for the relaxed crystal."], "values": {"lowest_optical_vibration_at_Γ_in_cm⁻¹": 85, "highest_vibration_at_Γ_without_the_longitudinal_shift_in_cm⁻¹": 85}, "structure": {"cell": {"a": 6.901}, "sites": [["Rb", "4a", 0, 0, 0], ["Br", "4b", 0.5, 0.5, 0.5]], "relaxed_in": "MS2", "starting_structure": "a measured one from the Crystallography Open Database"}, "notes_on_the_results": {"notes": ["Optical vibrations at Γ in cm⁻¹: 85 (×3). Its kinetic energy is 52% Br and 48% Rb. In a polar crystal these are the transverse frequencies.", "Each element's frequency in cm⁻¹, if one of its atoms moved in every primitive cell, all in step, with the other atoms held, as a root mean square over sites and directions: Rb 59 and Br 61. The root mean square of all the frequencies at Γ, with the three acoustic ones as zero, is 60 cm⁻¹."]}, "run_times": {"this_calculation": ["VASP, MS2 forces in one displaced cell for Γ phonons, 2 runs (2 atoms, 5×5×5 k-mesh): 25 to 33 s each on 16 vCPUs (AMD EPYC)."]}}